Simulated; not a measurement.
{"formula": "Li4PbRhO6", "space_group": "C2", "property": "magnetic ground state among collinear orders", "method": {"name": "r²SCAN", "program": "dft", "known_error": "On insulators without a U in our tests, it told rightly whether a magnet has a net moment or is an antiferromagnet in 124 of 135, missed measured ordered moments by 0.4 μB on average, and gave an order to 9 of 22 that really have none. Its competing phases and elements may have used any of our builds. Put on one zero, their energies agreed within 0.13 meV per atom in nine of ten, but about one magnetic run in fifty ended in another state."}, "notes": ["The moments are spins alone, and a site's is that within a sphere whose radius is about 0.4 of its atom's shortest bond. That holds only a third to three quarters of a 4d or 5d ion's spin.", "A label such as O1 counts that element's sites, in the structure's order.", "The values with spin–orbit coupling rest on a further run, with no atom moved and the spins started along c. All the others leave it out.", "The magnetic orders were compared without spin–orbit coupling, which is strong on Rh, and can change which is lowest."], "caution": "Some of these results are doubtful; see the notes after them.", "values": {"magnetic_order": "ferromagnetic", "kind_of_order_is_decided_in_this_method": false, "net_moment_μB_per_formula_unit": 1.0, "magnetisation_T": 0.096, "site_moments_μB": {"Rh": 0.54, "O1": 0.12, "O3": 0.03}, "with_spin_orbit": {"sizes_of_spin_moments_μB": {"Rh": 0.53}, "net_spin_moment_μB_per_formula_unit": 0.98}, "without_it_on_the_same_k_points": {"sizes_of_spin_moments_μB": {"Rh": 0.54}, "net_spin_moment_μB_per_formula_unit": 1.0}, "list_of_orders": [{"order": "parallel spins", "energy_meV_per_magnetic_atom": 0}, {"order": "spins opposed in all of the Rh–Rh pairs at 5.13 Å, none at 5.32 Å and none at 5.38 Å", "energy_meV_per_magnetic_atom": 0.3}, {"order": "spins opposed in none of the Rh–Rh pairs at 5.13 Å, half at 5.32 Å and 1/4 at 5.38 Å", "energy_meV_per_magnetic_atom": 4.1}, {"order": "spins opposed in none of the Rh–Rh pairs at 5.13 Å, all at 5.32 Å and half at 5.38 Å", "energy_meV_per_magnetic_atom": 7.9}]}, "structure": {"cell": {"a": 5.322, "b": 9.347, "c": 5.134, "beta": 108.28}, "sites": [["Li", "2a", 0, 0, 0], ["Li", "2a", 0, 0.2841, 0], ["Li", "2a", 0, 0.6765, 0], ["Li", "2b", 0, 0.8122, 0.5], ["Pb", "2b", 0, 0.4838, 0.5], ["Rh", "2b", 0, 0.1499, 0.5], ["O", "4c", 0.2217, 0.0031, 0.7345], ["O", "4c", 0.2413, 0.1499, 0.2612], ["O", "4c", 0.2253, 0.305, 0.7356]], "relaxed_in": "r²SCAN", "starting_structure": "a calculated one from the Open Quantum Materials Database"}, "ground_state": {"method": "r²SCAN", "program": "dft", "energy_above_hull_meV_per_atom": 8}, "notes_on_the_results": {"notes": ["By their coarse meshes of k-points, the list's energies can be several meV off.", "The magnetic order is undecided, since the lowest states are too close to rank with confidence. One of them has opposed spins and no net moment, and the values are for another.", "This is the lowest state found from eight collinear starts. The list's distances and energies, per Rh, are from rougher runs with fewer k-points, on the structure relaxed from parallel spins. With the full k-points, and relaxed only where that promised a gain, the best other state lies 0.3 meV per Rh higher. The gap depends on the order: in r²SCAN and on the same k-points, another state, with opposed spins and no net moment, has a gap that is 0.14 eV wider. The list leaves out further states, from +9.1 up.", "Without a U, the gap in r²SCAN of a compound with moments on an open d shell can be several times too narrow."]}}